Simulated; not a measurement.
{"formula": "Mn7GaN2", "space_group": "P4/mmm", "property": "optical response and colour of a metal", "method": {"name": "r²SCAN", "program": "dft", "known_error": "In our tests on 21 metals, its reflectance near 633 nm missed the measured one by 4 percentage points in the median, but by 19 to 28 in copper, TiN and AuAl₂, and in an earlier test by 38 in VN."}, "notes": ["The spectrum is that of independent particles, without local fields or spin–orbit coupling. The free electrons' damping isn't calculated, but taken as 0.1 eV. The transitions between bands are smeared by 0.1 eV, and their lifetimes, which would smooth peaks and dips, are left out.", "A reflectance is a flat surface's at normal incidence, and the colour is that of its mirror reflection in daylight. They and ε are means over polarisations. The film is free-standing and has that mean ε, and the sunlight is AM1.5G. The sphere is far smaller than the wavelength, and a value for a range is a mean over photon energy. The dip is the lowest clear local minimum from 390 to 750 nm, and its place is only rough.", "These are the figures of the magnetic order that is given, and can change much with that order. The plasma energy and colour can be far off if the moments are false.", "The lowest plasmon is taken as the first energy at which ε₁ rises through zero with an ε₂ under 2, or under 5 if that zero is sharp. The strongest peak of energy loss can lie far higher. Over 8 eV ε₁ often grazes zero, so the plasmon can be many eV wide, and another zero could have counted. Its energy hasn't been tested against measurement.", "The remaining notes are on the crystal's structure and ground state.", "r²SCAN can give a metal moments that are too large, or that the real one lacks, and can choose the wrong order.", "r²SCAN's large moments on Mn made several metals' volumes over 5% too large in our tests."], "caution": "The crystal's structure or ground state is in some doubt; see the notes after the results.", "structure": {"cell": {"a": 4, "c": 7.788}, "sites": [["Mn", "1a", 0, 0, 0], ["Mn", "1b", 0, 0, 0.5], ["Mn", "1c", 0.5, 0.5, 0], ["Mn", "4i", 0, 0.5, 0.2561], ["Ga", "1d", 0.5, 0.5, 0.5], ["N", "2g", 0, 0, 0.2521]], "relaxed_in": "r²SCAN", "starting_structure": "a calculated one, made by putting other elements into a structure from the Materials Project or the Crystallography Open Database and relaxing it with the learned potential PET-OMat"}, "values": {"unscreened_plasma_energy_of_free_electrons_eV": 2.76, "least_unscreened_plasma_energy_over_polarisations_eV": 2.05, "polarisation_of_plasmon_and_onset": "across c", "lowest_plasmon_eV": 14.49, "interband_onset_eV": null, "reflectance_percent": {"450 nm": 40, "550 nm": 45, "633 nm": 47, "650 nm": 47}, "permittivity_at_633_nm": {"ε1": 4.6, "ε2": 17}, "dip_in_reflectance": {"wavelength_nm": 450, "reflectance_percent": 40}, "interband_ε2": {"0.5 eV": 36, "0.75 eV": 27, "1 eV": 28, "1.25 eV": 20, "1.5 eV": 17, "2 eV": 17, "3 eV": 14, "5 eV": 8.2}, "colour_CIELAB": {"L*": 73, "a*": 1, "b*": 4, "C*": 4}, "sunlight_absorbed_by_an_opaque_piece_percent": 51, "daylight_through_a_10_nm_film_percent": 30, "width_of_hyperbolic_range_eV": 0.0, "absorption_of_a_small_sphere_in_water_um2_per_um3": {"400 to 700 nm": 15, "700 to 1350 nm": 6.2}, "mean_interband_ε2_from_800_to_2500_nm": 25}, "ground_state": {"method": "r²SCAN", "program": "dft", "energy_above_hull_meV_per_atom": 3, "magnetic_order": "ferrimagnetic", "kind_of_order_is_decided_in_this_method": false}, "notes_on_the_results": {"notes": ["The DFT code found the electrons' ground state again for the spectrum, with its own PAW datasets, at the structure that an earlier build had relaxed. The spectrum's ε₁ includes, at each photon energy, the part from the empty bands above those that are summed, and from the atoms' cores where their datasets allow that.", "The free electrons' plasma energy is 2.76 eV (3.1 across c and 2.1 along c). The plasmon is given for light polarised across c, where the crystal conducts best. That polarisation's ε₁ first rises through zero at 0.75 eV, but with an ε₂ of 24 that is too damped to count as a plasmon. The lowest zero that is sharp, or has little loss, is the plasmon at 14.49 eV.", "For light polarised across c, the ε₂ of the transitions between bands is already over 1 at 0.3 eV, the lowest energy that is looked at, so no onset is given. A clear window, in which it stays under 1 just above the plasmon, is looked for only where the plasmon lies under 5 eV.", "At 633 nm, depending on the polarisation, it reflects 49% across c and 43% along c, a contrast of 6 points.", "The absorption of a small sphere of it in water has no strong, clear peak between 0.5 and 5 eV, but rises to 55 μm² per μm³ by 5 eV. The sphere's plasmon needs ε₁ near −3.5 and a small ε₂.", "From 4.59 eV to 5.44 eV, ε₁ is negative for one polarisation and positive for another, and that is the widest of several such stretches. But to count as hyperbolic it has to be larger in size than ε₂ in both, and no such range is 0.05 eV wide. Within that stretch it comes nearest at 5.32 eV, where ε is −0.56 + 7.9i across c and 1.1 + 9.7i along c.", "The remaining notes are on the crystal's structure and ground state.", "The magnetic order is undecided, since the lowest states are too close to rank with confidence."]}, "run_times": {"this_property": ["r²SCAN single point with independent-particle optics (10 atoms, 810 k-points, 77 empty bands, k·p interpolation between 405 of the k-points, spin-polarised): 86 s on 16 vCPUs (Intel Xeon)."]}}